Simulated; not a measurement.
{"formula": "Ta5Ru6Rh", "space_group": "Immm", "property": "orbital make-up of the electronic states", "method": {"name": "r²SCAN, with Löwdin's projections of the states", "program": "our DFT code", "known_error": "In our tests on 61 crystals, our DFT code and VASP agreed within 0.05 eV on a centre and 1 point on a share nine times in ten, but another choice of orbitals often changes a share by 10 to 60% of itself, and typically moves a centre by 0.1 eV, or by 0.3 for an early metal's d and 0.7 for a metal's p."}, "notes": ["Our DFT code projects the states on free atoms' orbitals, made orthogonal by Löwdin's method, and our own script averages over energy, so counts and shares are approximate.", "A shell's centre is the mean energy of the middle 80% of its filled states, over all its element's atoms, and its marks are the means around their 10% and 90% points. Its count includes its share of the bonds, so a formally empty shell has one too.", "Energies are from the Fermi level, and states are counted down to −12 eV, or −17 for Ta 5d. A shell may have gaps between its marks, so its centre is a mean and needn't be a level. Weight in a distant band can pull a mark far out, and the centre too.", "Densities of states are of both spins, and are converged to about 5%, except beside narrow peaks and in dips. Those at the Fermi level are averaged over about 0.1 eV, so beside a steep edge they take in its tail.", "The rest of the states lies in shells that aren't named, such as most elements' outer s, or in no orbital, as between the atoms. Most metals' empty p shells aren't projected on, so their neighbours' counts and shares take in part of that weight.", "These states are calculated without spin–orbit coupling, which would split Ta 5d."], "values": {"filled_shells": {"Ta 5d": {"electrons_per_atom": 3.7, "centre_eV": -3.49, "lower_mark_eV": -5.4, "upper_mark_eV": -1.2}, "Ru 4d": {"electrons_per_atom": 7.3, "centre_eV": -3.16, "lower_mark_eV": -5.2, "upper_mark_eV": -1.1}, "Rh 4d": {"electrons_per_atom": 8.2, "centre_eV": -2.96, "lower_mark_eV": -5.0, "upper_mark_eV": -0.8}}, "states_at_the_fermi_level_per_eV_per_atom": 0.51, "mean_states_per_eV_per_atom_in_ranges_from_the_fermi_level": {"−1.5 to 0 eV": 0.66, "−0.3 to 0 eV": 0.53, "0 to 0.3 eV": 0.53, "0 to 1.5 eV": 0.89}, "shares_at_the_fermi_level_percent": {"Ru 4d": 42, "Ta 5d": 31, "Rh 4d": 12, "the rest": 16}, "states_at_the_fermi_level_per_eV_per_atom_of_its_element": {"Ta 5d": 0.38, "Ru 4d": 0.43, "Rh 4d": 0.74}}, "structure": {"cell": {"a": 4.253, "b": 6.854, "c": 12.707}, "sites": [["Ta", "2a", 0, 0, 0], ["Ta", "4i", 0, 0, 0.36], ["Ta", "4j", 0.5, 0, 0.1816], ["Ru", "4h", 0, 0.282, 0.5], ["Ru", "8l", 0, 0.2315, 0.1686], ["Rh", "2d", 0.5, 0, 0.5]], "relaxed_in": "r²SCAN", "starting_structure": "a calculated one from the Alexandria database"}, "ground_state": {"method": "r²SCAN", "program": "our DFT code", "energy_above_hull_meV_per_atom": 31, "magnetic_order": "none"}, "notes_on_the_results": {"notes": ["Within 1.5 eV of the Fermi level the density of states, per eV and atom and averaged over about 0.1 eV, is highest (1.30) at +1.45 eV. Within 1.5 eV of the Fermi level it is lowest (0.46) at +0.30 eV."]}, "run_times": {"this_property": ["Our DFT code, r²SCAN single point with density of states (12 atoms, 9×9×9 k-mesh, 16×16×16 k-mesh for the density of states): 73 s on 16 vCPUs (AMD EPYC)."]}}